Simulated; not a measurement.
{"formula": "K2CuBr4", "space_group": "P4/mmm", "property": "relaxed structure and formation energy", "method": {"name": "r²SCAN+U+rVV10 (U = 3 eV on Cu)", "program": "dft", "known_error": "On oxides, oxysalts and halides of mono- and divalent Cu in our tests, each left out of the fit of its elements' energies, it missed measured formation enthalpies by 0.02 eV per atom on average. Its competing phases and elements may have used any of our builds. Put on one zero, their energies agreed within 0.13 meV per atom in nine of ten, but about one magnetic run in fifty ended in another state."}, "notes": ["A learned potential took the relaxation's first steps, and DFT finished it. No distortion of lower symmetry was looked for, except any that an order of spins or orbitals brings, so the crystal may be unstable against one.", "The hull is built from a list of measured and predicted phases of these elements, in the same method. Most of those were relaxed by a learned potential and then loosely by DFT, which in a few left the potential's cell as it was.", "The energies of the metals with a U, and of O₂, F₂ and Cl₂, each have a shift that is fitted to measured formation enthalpies.", "The formation energy is relative to bcc K, Cu's fitted energy and solid Br₂.", "A non-collinear magnetic order, of which none was calculated, may be lower.", "Its gap is called direct or indirect in the zone of the magnetic cell, which is twice as large as the crystal's primitive cell and folds its bands.", "In our tests on five chlorides and bromides, the gap in r²SCAN with a U was up to 1.5 eV too narrow.", "r²SCAN+U+rVV10 can choose the wrong magnetic order, or give one to a crystal that really has none."], "caution": "Some of these results are doubtful; see the notes after them.", "values": {"formation_energy_eV_per_atom": -1.306, "energy_above_hull_meV_per_atom": 21, "band_gap_eV": 1.05, "gap_is_direct": false, "least_direct_gap_eV": 1.11, "density_g_per_cm3": 3.34, "volume_Å3_per_atom": 32.75, "magnetic_order": "antiferromagnetic", "kind_of_order_is_decided_in_this_method": true, "net_moment_μB_per_formula_unit": 0.0, "dimensions_of_bonding": 3, "is_polar": false, "nearest_neighbours_Å": {"Cu–Br": 2.43, "K–Br": 3.36}, "neighbours": {"K": "8 Br at 3.36 Å [KBr₈ cube]", "Cu": "4 Br at 2.43 Å [CuBr₄ square]", "Br": "1 Cu at 2.43 Å and 4 K at 3.36 Å"}, "lowest_mixture_of_other_formulas": [{"formula": "KCuBr3", "space_group": "P2_1/c", "share_of_atoms": 0.714, "formation_energy_eV_per_atom": -1.066, "structure_is_by_analogy": true}, {"formula": "KBr", "space_group": "Fm-3m", "share_of_atoms": 0.286, "formation_energy_eV_per_atom": -1.979, "structure_is_from": "the Materials Project"}], "energy_above_that_mixture_meV_per_atom": 21}, "structure": {"cell": {"a": 7.398, "c": 4.189}, "sites": [["K", "2e", 0, 0.5, 0.5], ["Cu", "1a", 0, 0, 0], ["Br", "4j", 0.2319, 0.2319, 0]], "relaxed_in": "r²SCAN+U+rVV10 (U = 3 eV on Cu)", "before_relaxation": {"source": "a calculated one, made by putting other elements into a structure from the Materials Project or the Crystallography Open Database and relaxing it with the learned potential PET-OMat", "space_group": "P4/mmm", "cell": {"a": 7.509, "c": 4.444}, "sites": [["K", "2e", 0, 0.5, 0.5], ["Cu", "1a", 0, 0, 0], ["Br", "4j", 0.2303, 0.2303, 0]]}}, "notes_on_the_results": {"notes": ["Learned potentials relaxed some other structures of this formula and put them higher, and DFT didn't calculate them, so one may still be lower. The nearest is in space group Pnma, and is estimated to lie about 35 meV per atom higher.", "The relaxed crystal is itself among the listed phases, one from Alexandria.", "Occupations of the d shells' natural orbitals, out of 1 for each spin, with U = 3 eV on Cu: Cu, majority 1.00 × 3, 0.99 × 2 and minority 1.00 × 3, 0.99, 0.60.", "The electrons with a U may settle in several states, and this is the lowest that a search found in this cell."]}, "run_times": {"relaxation_and_ground_state": ["The learned potential PET-MAD, first guess at the structure, which DFT may not use (7 atoms): 9 s on 4 vCPUs (Intel Xeon).", "r²SCAN+U+rVV10 single point, 16 runs: from 7 s (7 atoms, 48 k-points, light settings) to 26 s (7 atoms, 192 k-points, spin-polarised) on 4 vCPUs (Intel Xeon), summing to 3.9 min.", "r²SCAN+U+rVV10 single point (14 atoms, 96 k-points, spin-polarised): 7 s on 16 vCPUs (AMD EPYC).", "r²SCAN+U+rVV10 search for the lowest filling of the orbitals, 2 runs (spin-polarised, light settings): 22 s (14 atoms, 2×2×2 k-mesh) and 34 s (7 atoms, 12 k-points) on 4 vCPUs (Intel Xeon).", "r²SCAN+U+rVV10 relaxation (7 atoms, 72 k-points, spin-polarised, 5 steps): 11 s on 16 vCPUs (AMD EPYC).", "r²SCAN+U+rVV10 single point with band energies, 2 runs (14 atoms, 96 k-points, spin-polarised): 13 s (bands at 40 k-points) and 17 s (bands at 55 k-points) on 16 vCPUs (AMD EPYC).", "Together these used 33 vCPU-minutes."]}}